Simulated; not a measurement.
{"formula": "Ba2Ca2BiSbO", "space_group": "I4mm", "property": "effective masses", "method": {"name": "r²SCAN+rVV10 without spin–orbit coupling or phonons, as the bare bands' conductivity masses, averaged over each edge's carriers at 300 K", "program": "The DFT code and BoltzTraP2 26.3.1", "known_error": "In our tests on two lead chalcogenides, of whose gaps spin–orbit coupling takes much, masses without it were about four times the measured ones or more."}, "notes": ["A carrier's mass is the harmonic mean over directions.", "The distance to the next band is the least at one k-point, among the states within 0.1 eV of the edge.", "Coordinates of k are in the reciprocal axes of the conventional cell.", "The remaining notes are on the crystal's structure and ground state.", "The ground state's two gaps alone don't show whether spin–orbit coupling has inverted the bands.", "Without spin–orbit coupling, the gap in r²SCAN+rVV10 of a compound of Pb, Bi or Po can be far wider than the real one, as it is in PbTe and Bi₂Te₃.", "With spin–orbit coupling a gap in r²SCAN+rVV10 is usually too narrow, unless the bands are inverted, so it needn't be nearer the real one than the gap without."], "caution": "Some of these results are doubtful; see the notes after them.", "structure": {"cell": {"a": 4.908, "c": 17.73}, "sites": [["Ba", "2a", 0, 0, 0], ["Ba", "2a", 0, 0, 0.3293], ["Ca", "4b", 0, 0.5, 0.1623], ["Bi", "2a", 0, 0, 0.7914], ["Sb", "2a", 0, 0, 0.5368], ["O", "2a", 0, 0, 0.1616]], "relaxed_in": "r²SCAN+rVV10", "starting_structure": "a calculated one from the Open Quantum Materials Database"}, "values": {"electron_mass_mₑ": 0.2, "electron_masses_by_direction_mₑ": {"in the ab plane": 0.14, "along c": 1.2}, "electron_density_of_states_mass_mₑ": 0.26, "effective_density_of_conduction_states_at_300_K_per_cm3": 3.4e+18, "conduction_bottom_at": "zone-boundary point k = (0, 0, 1)", "distance_to_the_next_conduction_band_eV": 0.89, "hole_mass_mₑ": 0.26, "hole_masses_by_direction_mₑ": {"in the ab plane": 0.18, "along c": 3.0}, "hole_density_of_states_mass_mₑ": 0.78, "effective_density_of_valence_states_at_300_K_per_cm3": 1.7e+19, "valence_top_at": "zone-boundary point k = (0, 0, 1)", "distance_to_the_next_valence_band_eV": 0.0}, "ground_state": {"method": "r²SCAN+rVV10", "program": "dft", "energy_above_hull_meV_per_atom": 1, "magnetic_order": "none"}, "notes_on_the_results": {"notes": ["Spin–orbit coupling, which is left out, takes much of HSE06's gap, so the real masses may be far from these, and even several times lighter.", "Two bands meet at the valence top.", "Spin–orbit coupling may invert these bands, which would make these masses false."]}, "run_times": {"this_property": ["r²SCAN+rVV10 single point with band energies, 4 runs (7 atoms, 100 k-points): from 12 s (bands at 1 k-point) to 28 s (bands at 79 k-points) on 4 vCPUs (AMD EPYC), summing to 76 s.", "r²SCAN+rVV10 single point with band energies, 3 runs (7 atoms, 100 k-points): from 13 s (bands at 211 k-points) to 18 s (bands at 320 k-points) on 16 vCPUs (AMD EPYC), summing to 47 s.", "BoltzTraP2, band interpolation and Boltzmann transport (7 atoms, 4 bands, 351 irreducible k-points): 11 s on 4 vCPUs (AMD EPYC).", "Together these used 18 vCPU-minutes."]}}